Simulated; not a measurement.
{"material": "amorphous SiO₂/largely crystalline HfO₂ with an oxide layer of 75% Pa and 25% Eu", "family": "dipole layers between amorphous silica and largely crystalline hafnia", "design": {"dopant": "Pa", "codopant": "Eu", "share": 25}, "added_cations_1e14_per_cm2": {"Eu": 1.81, "Pa": 5.44}, "method": "Learned potentials made this structure. NEP89 quenched the two films, and PET-MAD relaxed them, and then, with every mass set to 25 u, melted the middle of the stack at 5000 K, held it at 3200 K for 4.5 ps, cooled it to 1400 K in 9 ps and then to 100 K, and relaxed it. r²SCAN in VASP at 420 eV (PAW, Γ point, dipole correction) then relaxed it for up to 12 steps, towards 0.12 eV/Å. Atoms tagged 0 stayed where the potentials put them, and those tagged 2 moved as one body. A threshold shift is the vacuum step of a blank, which is the same stack with a layer of HfO₂, less this stack's. The learned potential is poor for open 4f shells, so it melted Y in place of Eu, and only the DFT relaxation tells the two apart. There Eu is trivalent, with its 4f electrons held in the core, so their levels are left out of the gap. Our DFT code has no PAW file of Eu, Gd or Yb with 4f in the core, so VASP calculated these cells. The undoped ones are our DFT code's.", "check_against_measurements": "This method missed its check: for six elements, differences between mean shifts were 0.32 V off, where 0.25 was allowed and predicting no change gives 0.44. That supports a large change's direction, and not its size. The other quantities are unchecked. No measured shift was compared for Eu. No measured shift was compared for Pa.", "limits": "There is no silicon channel, gate metal or fixed charge, and the layer was put at the interface by hand. The potentials have no explicit long-range electrostatics. PET-MAD's energies favour large dipoles more than r²SCAN's do, so it probably exaggerates differences between layers. The slab's free faces can set its gap. The melt's height is fixed by an assumed volume for each oxide, which the added thickness mostly repeats.", "note": "This is one small glass. Its step scatters from glass to glass by 0.6 to 1.2 V, depending on the layer, so only the mean of many is a prediction. A state's shares are of its weight inside VASP's PAW spheres, and another division would give other shares.", "zero_of_the_shifts": "The blank only adds HfO₂ to HfO₂, which should shift nothing, yet its vacuum step lies 0.26 ± 0.05 V from that of the stack with no layer, for an unknown cause. So the zero of these shifts is unsure by about that much, and those from the blank were mostly more negative than the measured ones.", "threshold_shift_of_all_cells_V": {"mean": -0.34, "standard_error": 0.055, "cells": 128, "mean_from_the_stack_with_no_layer": -0.075}, "r2SCAN": {"vacuum_step_hafnia_less_silica_eV": -0.981, "slab_gap_eV": 2.34, "highest_filled_state_shares": {"O": 0.93, "Si": 0.0, "Hf": 0.07, "Pa": 0.0, "Eu": 0.0}, "lowest_empty_state_shares": {"O": 0.03, "Si": 0.0, "Hf": 0.02, "Pa": 0.95, "Eu": 0.0}, "threshold_shift_V": -0.109, "largest_force_left_eV_per_angstrom": 0.153, "dopants": {"Eu": {"effective_coordination_number": 4.54, "oxygen_bond_angstrom": 2.256, "share_of_its_oxygens_on_Si": 0.3, "share_of_its_oxygens_on_Hf": 0.5}, "Pa": {"effective_coordination_number": 5.12, "oxygen_bond_angstrom": 2.169, "share_of_its_oxygens_on_Si": 0.31, "share_of_its_oxygens_on_Hf": 0.55}}, "Si_O_Si_bridges": 39, "oxygens_on_one_Si": 18, "O_O_bonds": 0}, "structure_from_the_learned_potentials": {"cell_angstrom": [10.5, 10.5, 30.0], "elements": "O O O Si O O Si Si O O O O O O Si O O Si Si O O O Si O O Si Si Si Si O O O Si Si O O O O O O O O O Si O Si O O O O O O Si Si Si O Si O Si O Si O O Si O Si Si O O O O O O O Hf Hf O O O Hf O O O Hf O Hf Hf O O O O Hf O Hf O O Hf O Hf O Hf O O Hf O Hf O O O O O O Hf O O O O Hf Hf Hf O O O O O Hf O Hf O O O Hf Hf Hf O O Hf O Hf O O O O O O O Pa Eu Eu O O Pa O O O O O O O Pa Pa O Pa O O O O O O Pa", "tags": "01010100010011000111100111110000001010000111001100110011100000001111001121211112211112222111111121111222212212222111221122211112121121122122112111111111111111111111111111", "positions_angstrom": [[1.491, 1.993, 8.97], [4.042, 7.122, 14.157], [9.067, 2.102, 5.464], [6.362, 7.697, 11.232], [9.126, 8.83, 7.622], [4.005, 5.398, 11.785], [10.117, 4.784, 8.346], [3.852, 3.66, 6.633], [1.049, 8.034, 7.688], [5.314, 8.345, 10.181], [8.272, 7.332, 5.621], [5.706, 0.946, 8.191], [6.828, 2.206, 9.907], [0.206, 10.158, 9.272], [5.2, 6.271, 7.247], [8.322, 10.027, 5.426], [3.523, 3.583, 8.193], [0.604, 1.071, 10.008], [3.624, 10.46, 13.569], [10.401, 5.568, 18.813], [6.203, 7.733, 15.309], [2.605, 4.09, 5.72], [10.39, 8.672, 8.624], [10.275, 8.654, 12.207], [9.271, 6.143, 11.873], [9.548, 3.487, 11.101], [5.252, 8.212, 14.127], [7.802, 5.469, 12.222], [1.323, 4.971, 6.095], [8.034, 4.657, 5.818], [4.728, 7.453, 6.242], [4.507, 6.543, 8.695], [7.152, 0.854, 8.942], [3.943, 8.838, 6.537], [2.776, 7.318, 10.315], [4.949, 4.838, 6.543], [9.916, 4.53, 9.909], [9.481, 3.463, 7.642], [6.614, 1.457, 5.745], [8.233, 0.871, 7.723], [0.058, 4.29, 5.356], [7.631, 10.356, 10.093], [4.196, 1.002, 12.525], [3.969, 7.879, 9.362], [1.112, 4.947, 7.723], [1.286, 8.006, 6.076], [9.692, 1.947, 10.487], [2.753, 9.24, 12.924], [4.82, 10.1, 6.111], [6.773, 6.34, 7.509], [8.042, 3.91, 11.717], [10.138, 7.605, 9.803], [9.26, 3.594, 6.024], [5.319, 1.043, 6.601], [2.65, 3.177, 9.475], [1.323, 0.866, 11.406], [6.678, 4.045, 19.235], [9.29, 6.03, 7.706], [9.034, 8.709, 5.997], [0.013, 8.662, 5.348], [8.076, 6.075, 6.625], [2.578, 8.879, 5.687], [1.52, 6.485, 5.598], [8.101, 0.973, 6.1], [6.619, 6.081, 11.255], [2.607, 5.86, 11.104], [9.481, 7.617, 11.264], [1.6, 6.225, 12.368], [3.565, 8.89, 8.116], [4.25, 2.17, 6.204], [8.047, 4.851, 18.987], [0.029, 3.646, 12.376], [6.792, 5.279, 23.946], [0.296, 1.749, 21.947], [4.08, 5.516, 24.046], [4.288, 6.631, 19.486], [8.005, 7.615, 19.337], [5.848, 8.269, 12.639], [5.183, 7.088, 17.636], [4.197, 1.614, 24.085], [8.104, 0.165, 24.088], [5.324, 4.887, 19.307], [9.081, 1.449, 16.338], [1.25, 1.612, 19.341], [0.234, 9.323, 15.219], [6.862, 7.207, 23.26], [1.298, 3.472, 22.477], [5.159, 7.229, 24.479], [10.378, 3.397, 24.065], [4.599, 4.956, 15.694], [2.909, 5.837, 17.995], [7.699, 1.333, 19.729], [8.276, 8.349, 16.679], [0.628, 4.974, 13.931], [8.235, 1.213, 21.686], [3.299, 9.593, 21.808], [9.455, 8.987, 23.881], [1.042, 10.318, 20.448], [1.642, 4.891, 19.207], [3.087, 8.461, 19.128], [6.73, 8.469, 18.111], [7.921, 7.965, 24.652], [8.208, 6.089, 22.115], [9.071, 5.016, 23.64], [5.588, 1.863, 22.652], [1.21, 8.471, 19.765], [2.611, 2.023, 23.004], [4.791, 5.303, 22.231], [2.074, 5.989, 15.043], [2.226, 4.929, 23.483], [2.875, 10.406, 24.245], [8.38, 8.92, 22.171], [6.282, 3.785, 22.498], [1.086, 3.275, 18.013], [2.479, 6.29, 20.585], [5.512, 8.121, 19.89], [10.154, 6.676, 24.126], [4.07, 8.843, 23.715], [3.698, 6.682, 16.334], [4.399, 9.872, 20.035], [4.528, 3.564, 24.56], [5.388, 10.424, 24.206], [7.916, 3.203, 23.544], [9.636, 1.769, 19.049], [0.116, 7.307, 20.916], [9.019, 6.286, 20.206], [2.855, 8.569, 16.165], [9.282, 1.708, 23.422], [3.218, 0.86, 19.205], [0.103, 0.259, 24.033], [5.156, 9.883, 17.958], [3.846, 4.97, 13.751], [6.724, 0.023, 22.58], [8.192, 7.532, 14.844], [2.31, 3.758, 13.671], [2.774, 7.257, 23.941], [1.584, 0.127, 22.512], [1.244, 0.62, 17.515], [1.19, 6.734, 22.734], [5.695, 8.678, 22.312], [6.965, 3.346, 20.7], [10.456, 4.991, 22.006], [0.732, 8.703, 22.848], [6.083, 0.346, 20.542], [8.145, 9.148, 13.821], [4.781, 9.747, 14.49], [3.421, 0.112, 16.855], [5.902, 3.276, 15.796], [1.208, 1.843, 13.283], [10.125, 6.734, 14.479], [7.536, 5.85, 13.745], [5.554, 2.446, 11.608], [6.78, 2.681, 18.321], [2.108, 4.573, 10.196], [7.933, 8.199, 11.146], [4.449, 1.762, 16.444], [9.718, 1.006, 13.404], [7.879, 4.1, 16.224], [2.588, 0.651, 14.632], [9.5, 3.495, 17.196], [8.548, 0.001, 12.188], [0.133, 8.658, 18.18], [1.33, 8.137, 14.03], [3.735, 2.596, 10.518], [1.865, 3.315, 20.473], [0.012, 3.765, 15.349], [7.867, 10.258, 18.483], [6.939, 1.294, 12.668], [5.311, 3.549, 13.566], [9.706, 10.177, 17.096]]}, "structure_after_r2SCAN": {"cell_angstrom": [10.5, 10.5, 30.0], "elements": "O O O Si O O Si Si O O O O O O Si O O Si Si O O O Si O O Si Si Si Si O O O Si Si O O O O O O O O O Si O Si O O O O O O Si Si Si O Si O Si O Si O O Si O Si Si O O O O O O O Hf Hf O O O Hf O O O Hf O Hf Hf O O O O Hf O Hf O O Hf O Hf O Hf O O Hf O Hf O O O O O O Hf O O O O Hf Hf Hf O O O O O Hf O Hf O O O Hf Hf Hf O O Hf O Hf O O O O O O O Pa Eu Eu O O Pa O O O O O O O Pa Pa O Pa O O O O O O Pa", "tags": "01010100010011000111100111110000001010000111001100110011100000001111001121211112211112222111111121111222212212222111221122211112121121122122112111111111111111111111111111", "positions_angstrom": [[1.491, 1.993, 8.97], [4.261, 6.776, 14.235], [9.067, 2.102, 5.464], [6.327, 7.61, 11.2], [9.126, 8.83, 7.622], [3.974, 5.482, 11.715], [10.117, 4.784, 8.346], [3.852, 3.66, 6.633], [1.049, 8.034, 7.688], [5.224, 8.322, 10.254], [8.272, 7.332, 5.621], [5.706, 0.946, 8.191], [6.902, 2.256, 9.815], [0.201, 10.138, 9.281], [5.2, 6.271, 7.247], [8.322, 10.027, 5.426], [3.523, 3.583, 8.193], [0.607, 1.055, 10.006], [3.671, 10.118, 13.433], [10.503, 4.977, 18.503], [6.406, 7.636, 15.38], [2.605, 4.09, 5.72], [10.39, 8.672, 8.624], [10.22, 8.539, 12.203], [9.187, 6.067, 11.815], [9.497, 3.392, 11.022], [5.364, 7.953, 14.196], [7.732, 5.348, 12.113], [1.323, 4.971, 6.095], [8.034, 4.657, 5.818], [4.728, 7.453, 6.242], [4.507, 6.543, 8.695], [7.152, 0.854, 8.942], [3.943, 8.838, 6.537], [2.671, 7.288, 10.218], [4.949, 4.838, 6.543], [9.91, 4.491, 9.899], [9.481, 3.463, 7.642], [6.614, 1.457, 5.745], [8.233, 0.871, 7.723], [0.058, 4.29, 5.356], [7.437, 10.339, 10.136], [4.308, 0.624, 12.391], [3.922, 7.864, 9.357], [1.112, 4.947, 7.723], [1.286, 8.006, 6.076], [9.654, 1.868, 10.4], [2.86, 8.859, 12.799], [4.82, 10.1, 6.111], [6.773, 6.34, 7.509], [7.989, 3.803, 11.624], [10.127, 7.564, 9.766], [9.26, 3.594, 6.024], [5.319, 1.043, 6.601], [2.655, 3.15, 9.47], [1.259, 0.82, 11.438], [6.848, 3.305, 18.994], [9.29, 6.03, 7.706], [9.034, 8.709, 5.997], [0.013, 8.662, 5.348], [8.076, 6.075, 6.625], [2.578, 8.879, 5.687], [1.52, 6.485, 5.598], [8.101, 0.973, 6.1], [6.594, 6.0, 11.133], [2.557, 5.852, 11.04], [9.45, 7.533, 11.213], [1.51, 6.149, 12.286], [3.565, 8.89, 8.116], [4.25, 2.17, 6.204], [8.309, 4.0, 18.953], [-0.045, 3.508, 12.309], [6.952, 4.506, 23.686], [0.466, 0.991, 21.637], [4.24, 4.743, 23.786], [4.449, 5.938, 19.27], [7.974, 6.761, 18.88], [5.909, 8.043, 12.686], [5.21, 6.452, 17.382], [4.357, 0.84, 23.826], [8.264, -0.609, 23.828], [5.577, 4.263, 18.988], [9.306, 1.014, 16.242], [1.32, 0.947, 19.245], [0.164, 9.053, 15.046], [7.022, 6.433, 23.0], [1.458, 2.699, 22.217], [5.319, 6.456, 24.219], [10.538, 2.623, 23.806], [4.502, 4.516, 15.533], [2.981, 5.122, 17.869], [7.786, 0.616, 19.51], [8.557, 7.814, 16.495], [0.625, 4.724, 13.792], [8.377, 0.461, 21.437], [3.452, 8.814, 21.541], [9.615, 8.214, 23.622], [1.257, 9.592, 20.23], [1.691, 4.257, 19.077], [3.22, 7.718, 18.851], [6.788, 7.816, 17.694], [8.081, 7.191, 24.393], [8.367, 5.316, 21.855], [9.23, 4.243, 23.38], [5.747, 1.09, 22.393], [1.38, 7.742, 19.585], [2.771, 1.25, 22.744], [4.95, 4.53, 21.972], [2.105, 5.729, 14.857], [2.386, 4.156, 23.223], [3.035, 9.632, 23.986], [8.539, 8.147, 21.911], [6.442, 3.012, 22.238], [1.071, 2.638, 17.928], [2.599, 5.648, 20.418], [5.638, 7.453, 19.596], [10.314, 5.903, 23.866], [4.23, 8.07, 23.456], [3.589, 6.204, 16.278], [4.529, 9.153, 19.78], [4.688, 2.79, 24.301], [5.548, 9.651, 23.946], [8.075, 2.43, 23.284], [9.762, 0.883, 18.901], [0.217, 6.567, 20.66], [9.098, 5.662, 19.921], [2.772, 8.119, 15.939], [9.442, 0.935, 23.163], [3.34, 0.194, 18.979], [0.262, -0.515, 23.773], [5.185, 9.243, 17.689], [3.892, 4.753, 13.579], [6.884, -0.75, 22.32], [8.34, 7.329, 14.618], [2.327, 3.593, 13.412], [2.933, 6.483, 23.682], [1.744, -0.646, 22.252], [1.377, 0.044, 17.363], [1.35, 5.961, 22.474], [5.855, 7.904, 22.053], [6.953, 2.501, 20.418], [10.642, 4.221, 21.738], [0.892, 7.93, 22.589], [6.205, -0.403, 20.307], [8.099, 9.04, 13.753], [4.785, 9.464, 14.484], [3.514, -0.305, 16.735], [5.952, 2.885, 15.514], [1.149, 1.653, 13.468], [10.188, 6.466, 14.358], [7.462, 5.682, 13.657], [5.576, 2.134, 11.476], [7.023, 1.998, 18.024], [2.09, 4.53, 10.177], [7.9, 8.139, 11.066], [4.544, 1.348, 16.29], [9.586, 0.972, 13.369], [7.955, 3.705, 16.101], [2.624, 0.278, 14.501], [9.563, 2.991, 17.04], [8.563, -0.152, 12.174], [0.272, 8.057, 18.066], [1.45, 7.853, 14.032], [3.74, 2.526, 10.507], [2.058, 2.629, 20.258], [0.154, 3.401, 15.167], [7.886, 9.575, 18.221], [6.964, 1.169, 12.654], [5.33, 3.376, 13.287], [9.828, 9.641, 17.034]]}, "run_times": ["melt and quench of 2 cells with the learned potential PET-MAD, 64 runs (170 atoms): 2,748 to 5,863 s each on 4 vCPUs (AMD EPYC, Intel Xeon).", "r²SCAN relaxation in VASP, 128 runs (170 atoms): 1,240 to 6,112 s each on 16 vCPUs (AMD EPYC, Intel Xeon).", "HSE06 single point in VASP, 4 runs (170 atoms): 1,778 to 3,280 s each on 16 vCPUs (AMD EPYC)."]}